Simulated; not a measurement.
{"formula": "NaCr3V2Se8", "space_group": "C2/m", "property": "band gap", "method": {"name": "HSE06, without phonons or spin–orbit coupling", "program": "dft", "known_error": "In our tests on 44 magnetic insulators of 3d metals, HSE06 missed the measured gap, mostly an edge of absorption, by 0.7 eV on average, and was usually too wide."}, "notes": ["The least direct gap is taken within one spin.", "HSE06 can open a false gap in a magnetic chalcogenide, pnictide or intermetallic compound of V, Cr, Fe, Co or Ni that is really a metal, or make a real gap far too wide: in one of our tests three times the measured one.", "Coordinates of k are in the reciprocal axes of the conventional cell.", "The remaining notes are on the crystal's structure and ground state.", "r²SCAN can choose the wrong magnetic order, or give one to a crystal that really has none."], "values": {"band_gap_eV": 0.5, "gap_type": "indirect", "valence_top_at": "Γ", "conduction_bottom_at": "zone-boundary point k = (1, 0, 0)", "least_direct_gap_eV": 0.56, "least_direct_gap_at": "zone-boundary point k = (1, 0, 0)"}, "structure": {"cell": {"a": 19.055, "b": 3.668, "c": 8.891, "beta": 107.88}, "sites": [["Na", "2a", 0, 0, 0], ["Cr", "2d", 0, 0.5, 0.5], ["Cr", "4i", 0.1564, 0, 0.4664], ["V", "4i", 0.2102, 0, 0.8542], ["Se", "4i", 0.0798, 0, 0.6476], ["Se", "4i", 0.262, 0, 0.3427], ["Se", "4i", 0.3388, 0, 0.0115], ["Se", "4i", 0.4231, 0, 0.6924]], "relaxed_in": "r²SCAN", "starting_structure": "a calculated one, made by putting other elements into a structure from the Materials Project or the Crystallography Open Database and relaxing it with the learned potential PET-OMat"}, "ground_state": {"method": "r²SCAN", "program": "dft", "energy_above_hull_meV_per_atom": 22, "band_gap_eV": 0.35, "magnetic_order": "ferromagnetic"}, "notes_on_the_results": {"notes": ["Both edges belong to the majority spin."]}, "run_times": {"this_property": ["HSE06 single point with band energies, 2 runs (14 atoms, 36 k-points, bands at 6 k-points, spin-polarised): 2.1 to 2.3 min each on 16 vCPUs (Intel Xeon).", "PBEsol+U single point, 6 runs (14 atoms, 10 k-points, spin-polarised): 7 to 25 s each on 4 vCPUs, summing to 92 s.", "PBEsol+U search for the lowest filling of the orbitals (14 atoms, 10 k-points, spin-polarised, light settings): 57 s on 4 vCPUs (AMD EPYC).", "Together these used 81 vCPU-minutes."]}}